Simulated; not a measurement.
{"formula": "C3H9ClOPdS", "space_group": "P2_1/c", "property": "refractive index and optical absorption", "method": {"name": "r²SCAN+rVV10 by independent particles, moved to HSE06's gap, without excitons, local fields, phonons or spin–orbit coupling", "program": "dft", "known_error": "In our tests on three crystals of molecules or rare-gas atoms the refractive index was 6 to 9% too high, partly because their relaxed cells are denser than the measured ones."}, "notes": ["If this gap lies between the filled and the empty d levels of Pd, excitations within that shell can absorb light far below it.", "The onsets rest on HSE06's gap, which is too narrow in such crystals, and leave out excitons, which lower a real edge and so take back much of that error, or reverse it. In our two tests, that gap lay 0.3 and 0.4 eV above the measured edge of absorption.", "Coordinates of k are in the reciprocal axes of the conventional cell.", "The remaining notes are on the crystal's structure and ground state.", "In a crystal of molecules, the gap in r²SCAN+rVV10 was typically 35 to 45% narrower than by G₀W₀ in our tests."], "structure": {"cell": {"a": 8.941, "b": 7.394, "c": 11.311, "beta": 117.02}, "sites": [["Pd", "4e", 0.0498, 0.2083, 0.0895], ["H", "4e", 0.0431, 0.5969, 0.7628], ["H", "4e", 0.0579, 0.0341, 0.4014], ["H", "4e", 0.2143, 0.6316, 0.9247], ["H", "4e", 0.2193, 0.6551, 0.1688], ["H", "4e", 0.2095, 0.5734, 0.3146], ["H", "4e", 0.3116, 0.242, 0.4116], ["H", "4e", 0.4094, 0.6175, 0.3171], ["H", "4e", 0.4103, 0.0946, 0.3414], ["H", "4e", 0.4889, 0.6981, 0.5805], ["C", "4e", 0.0814, 0.598, 0.8695], ["C", "4e", 0.2803, 0.572, 0.2577], ["C", "4e", 0.3909, 0.2346, 0.3617], ["O", "4e", 0.4026, 0.1517, 0.6432], ["S", "4e", 0.2898, 0.152, 0.7064], ["Cl", "4e", 0.1986, 0.5385, 0.5378]], "relaxed_in": "r²SCAN+rVV10", "starting_structure": "a measured one from the Crystallography Open Database"}, "values": {"refractive_index_at_long_wavelengths": 1.83, "electronic_permittivity": 3.34, "refractive_index_at_589_nm": 1.87, "refractive_index_at_589_nm_by_polarisation": {"at 15° from c": 1.78, "along b": 1.87, "at 12° from a": 1.96}, "birefringence_at_long_wavelengths": 0.155, "birefringence_at_589_nm": 0.184, "abbe_number": 24, "onset_of_direct_absorption_at_1_per_μm_eV": 4.19, "onset_above_band_gap_eV": 0.04, "onset_of_direct_absorption_at_10_per_μm_eV": 4.25, "direct_absorption_at_589_nm_per_μm": 0, "efficiency_of_an_ideal_solar_cell_0.5_μm_thick_by_direct_absorption_percent": 0.0}, "ground_state": {"method": "r²SCAN+rVV10", "program": "dft", "energy_above_hull_meV_per_atom": 192, "magnetic_order": "none"}, "notes_on_the_results": {"notes": ["Every transition is moved up by 1.15 eV, which makes the least direct gap 4.15 eV, as in HSE06. That is also its band gap.", "The transition across r²SCAN+rVV10's least direct gap, at the zone-boundary point k = (0.5, 0, 0), is forbidden or nearly so: its Kane energy 2|p|²/m is under 0.01 eV. The first transition at that point whose mean Kane energy is 1 eV or more lies 1.23 eV higher.", "The polarisations' onsets lie close together: their spread, from where one reaches 1 per μm to where all do, is 0.06 eV.", "Up to 11 eV, the mean ε₂, smoothed by 0.1 eV, has 6 peaks, of which the lowest in energy and the most prominent are 1.8 at 4.5 eV, 5.2 at 6.3 eV, 2.4 at 7.4 eV and 2.5 at 8.1 eV."]}, "run_times": {"this_property": ["HSE06 single point with band energies (64 atoms, 18 k-points, bands at 6 k-points): 65 s on 32 vCPUs (Intel Xeon).", "r²SCAN+rVV10 single point with independent-particle optics (64 atoms, 24 k-points, 295 bands, k·p interpolation between the k-points): 67 s on 16 vCPUs (Intel Xeon).", "r²SCAN+rVV10 single point with independent-particle optics (64 atoms, 24 k-points, 1 k-point for the optics, 111 empty bands): 39 s on 16 vCPUs (Intel Xeon).", "Together these used 63 vCPU-minutes."]}}